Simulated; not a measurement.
{"series": "Core levels after adsorption of triazole on amorphous SiO₂", "what_changes": "how the surface is ended", "about": "These values are gathered from the members' own records, and the series may have further members that aren't given here. A pair of members is compared in the methods that have both. The methods disagree on it if two put it in opposite orders, each by more than any stated margin, and it's otherwise too close to tell if one is within that margin. Signs are counted likewise. A percentage is null where the mean size is within the margin. Agreement between methods doesn't show that they're right.", "quantities": [{"quantity": "N 1s binding energy from the clean face's vacuum level, in eV", "methods_and_checks": ["Plane-wave PAW DFT in VASP 6.6.1, as the difference of total energies with and without a core hole, corrected on a surface for the hole's periodic images. Each functional takes the same structure, which r²SCAN+rVV10 in our DFT code relaxed, mostly from a learned potential's proposal. Each element's binding energies are tied to one measured line, so the functionals' agreement on their size shows little, and it's their changes between members that test them. The runs have a frozen core, and on our test molecules r²SCAN's 2p shifts of Al, Si, P and S were on average 6 to 7% larger than all-electron PySCF's, by up to 0.6 eV, and some metals' were off by as large a share or more. A small shift whose initial- and final-state parts nearly cancel can be off by a larger one. A member with unlike atoms of an element gives the sort that its note names. Unless the quantity names an element, that atom can be of another element from one member to the next, as the one that binds comes first. Outside metals each face has its own zero, its vacuum level, so a change of binding energy between faces includes that of their potentials, and spectra wouldn't show it as it stands. Members can differ in their site and coverage, and their own records have the known errors."], "members": [{"member": "amorphous SiO₂ with 4.1 Si–CH₃ per nm²", "note": "1s of N in triazole (which has no bond to the surface), bonded to H, C and N; its sort is unchecked against measurements", "r²SCAN": 405.75, "HSE06": 405.77, "PBEsol": 405.71}, {"member": "amorphous SiO₂ with 4.1 F per nm²", "note": "1s of N in triazole, bonded to 2 C, and to Si of the surface; its sort is unchecked against measurements", "r²SCAN": 406.47, "HSE06": 406.53, "PBEsol": 406.54}, {"member": "amorphous SiO₂ with 4.1 OH per nm²", "note": "1s of N in triazole (which has no bond to the surface), bonded to C and N; its sort is unchecked against measurements", "r²SCAN": 405.99, "HSE06": 406.04, "PBEsol": 406.07}, {"member": "dried amorphous SiO₂, with strained, exposed Si and 1.4 free OH per nm²", "note": "1s of N in triazole, bonded to 2 C, and to Si of the surface; its sort is unchecked against measurements", "r²SCAN": 407.36, "HSE06": 407.43, "PBEsol": 407.4}]}, {"quantity": "shift from free triazole's N bonded to H, C and N, in eV", "methods_and_checks": ["Plane-wave PAW DFT in VASP 6.6.1, as the difference of total energies with and without a core hole, corrected on a surface for the hole's periodic images. Each functional takes the same structure, which r²SCAN+rVV10 in our DFT code relaxed, mostly from a learned potential's proposal. Each element's binding energies are tied to one measured line, so the functionals' agreement on their size shows little, and it's their changes between members that test them. The runs have a frozen core, and on our test molecules r²SCAN's 2p shifts of Al, Si, P and S were on average 6 to 7% larger than all-electron PySCF's, by up to 0.6 eV, and some metals' were off by as large a share or more. A small shift whose initial- and final-state parts nearly cancel can be off by a larger one. A member with unlike atoms of an element gives the sort that its note names. Unless the quantity names an element, that atom can be of another element from one member to the next, as the one that binds comes first. Outside metals each face has its own zero, its vacuum level, so a change of binding energy between faces includes that of their potentials, and spectra wouldn't show it as it stands. Members can differ in their site and coverage, and their own records have the known errors."], "members": [{"member": "amorphous SiO₂ with 4.1 Si–CH₃ per nm²", "note": "1s of N in triazole (which has no bond to the surface), bonded to H, C and N; counted from free triazole's N bonded to H, C and N; its sort is unchecked against measurements", "r²SCAN": -1.89, "HSE06": -1.91, "PBEsol": -1.99}, {"member": "amorphous SiO₂ with 4.1 F per nm²", "note": "1s of N in triazole, bonded to H, C and N; counted from free triazole's N bonded to H, C and N; its sort is unchecked against measurements", "r²SCAN": 0.87, "HSE06": 0.88, "PBEsol": 0.79}, {"member": "amorphous SiO₂ with 4.1 OH per nm²", "note": "1s of N in triazole (which has no bond to the surface), bonded to H, C and N; counted from free triazole's N bonded to H, C and N; its sort is unchecked against measurements", "r²SCAN": -0.26, "HSE06": -0.23, "PBEsol": -0.32}, {"member": "dried amorphous SiO₂, with strained, exposed Si and 1.4 free OH per nm²", "note": "1s of N in triazole, bonded to H, C and N; counted from free triazole's N bonded to H, C and N; its own record has a doubt; its sort is unchecked against measurements. Its energy was slow to settle, probably as electrons drifted into a level that the hole pulls down, so every functional's value may include some or all of that transfer.", "r²SCAN": 1.49, "HSE06": 1.53, "PBEsol": 1.39}], "agreement": {"margin": 0.1, "all methods": {"on_each_member's_sign": {"agree": 4, "disagree": 0}, "on_each_pair's_order": {"agree": 6, "disagree": 0}}, "HSE06 against r²SCAN": {"on_each_member's_sign": {"agree": 4, "disagree": 0}, "on_each_pair's_order": {"agree": 6, "disagree": 0}, "mean_difference": 0.015, "mean_absolute_difference_as_percent_of_the_mean_size": 2.2, "mean_absolute_difference_in_changes_between_members_as_percent_of_their_mean_size": 1.8}, "PBEsol against r²SCAN": {"on_each_member's_sign": {"agree": 4, "disagree": 0}, "on_each_pair's_order": {"agree": 6, "disagree": 0}, "mean_difference": -0.085, "mean_absolute_difference_as_percent_of_the_mean_size": 7.5, "mean_absolute_difference_in_changes_between_members_as_percent_of_their_mean_size": 1.2}}}, {"quantity": "C 1s binding energy from the clean face's vacuum level, in eV", "methods_and_checks": ["Plane-wave PAW DFT in VASP 6.6.1, as the difference of total energies with and without a core hole, corrected on a surface for the hole's periodic images. Each functional takes the same structure, which r²SCAN+rVV10 in our DFT code relaxed, mostly from a learned potential's proposal. Each element's binding energies are tied to one measured line, so the functionals' agreement on their size shows little, and it's their changes between members that test them. The runs have a frozen core, and on our test molecules r²SCAN's 2p shifts of Al, Si, P and S were on average 6 to 7% larger than all-electron PySCF's, by up to 0.6 eV, and some metals' were off by as large a share or more. A small shift whose initial- and final-state parts nearly cancel can be off by a larger one. A member with unlike atoms of an element gives the sort that its note names. Unless the quantity names an element, that atom can be of another element from one member to the next, as the one that binds comes first. Outside metals each face has its own zero, its vacuum level, so a change of binding energy between faces includes that of their potentials, and spectra wouldn't show it as it stands. Members can differ in their site and coverage, and their own records have the known errors."], "members": [{"member": "amorphous SiO₂ with 4.1 Si–CH₃ per nm²", "note": "1s of C in triazole (which has no bond to the surface), bonded to H and 2 N; the mean of 1 at 290.49 and 1 at 291.04 in r²SCAN; its sort is unchecked against measurements", "r²SCAN": 290.76, "HSE06": 290.83, "PBEsol": 290.7}, {"member": "amorphous SiO₂ with 4.1 F per nm²", "note": "1s of C in triazole, bonded to H and 2 N; the mean of 1 at 293.17 and 1 at 293.67 in r²SCAN; its sort is unchecked against measurements", "r²SCAN": 293.42, "HSE06": 293.55, "PBEsol": 293.37}, {"member": "amorphous SiO₂ with 4.1 OH per nm²", "note": "1s of C in triazole (which has no bond to the surface), bonded to H and 2 N; the mean of 1 at 292.35 and 1 at 292.88 in r²SCAN; its sort is unchecked against measurements", "r²SCAN": 292.61, "HSE06": 292.7, "PBEsol": 292.58}, {"member": "dried amorphous SiO₂, with strained, exposed Si and 1.4 free OH per nm²", "note": "1s of C in triazole, bonded to H and 2 N; the mean of 1 at 293.75 and 1 at 294.30 in r²SCAN; its own record has a doubt; its sort is unchecked against measurements. At least one line's energy was slow to settle, probably as electrons drifted into a level that the hole pulls down, so every functional's value may include some or all of that transfer.", "r²SCAN": 294.03, "HSE06": 294.2, "PBEsol": 293.95}], "agreement": {"margin": 0.1, "all methods": {"on_each_member's_sign": {"agree": 4, "disagree": 0}, "on_each_pair's_order": {"agree": 6, "disagree": 0}}, "HSE06 against r²SCAN": {"on_each_member's_sign": {"agree": 4, "disagree": 0}, "on_each_pair's_order": {"agree": 6, "disagree": 0}, "mean_difference": 0.115, "mean_absolute_difference_as_percent_of_the_mean_size": 0.0, "mean_absolute_difference_in_changes_between_members_as_percent_of_their_mean_size": 3.2}, "PBEsol against r²SCAN": {"on_each_member's_sign": {"agree": 4, "disagree": 0}, "on_each_pair's_order": {"agree": 6, "disagree": 0}, "mean_difference": -0.055, "mean_absolute_difference_as_percent_of_the_mean_size": 0.0, "mean_absolute_difference_in_changes_between_members_as_percent_of_their_mean_size": 1.5}}}, {"quantity": "shift from free triazole's C bonded to H and 2 N, in eV", "methods_and_checks": ["Plane-wave PAW DFT in VASP 6.6.1, as the difference of total energies with and without a core hole, corrected on a surface for the hole's periodic images. Each functional takes the same structure, which r²SCAN+rVV10 in our DFT code relaxed, mostly from a learned potential's proposal. Each element's binding energies are tied to one measured line, so the functionals' agreement on their size shows little, and it's their changes between members that test them. The runs have a frozen core, and on our test molecules r²SCAN's 2p shifts of Al, Si, P and S were on average 6 to 7% larger than all-electron PySCF's, by up to 0.6 eV, and some metals' were off by as large a share or more. A small shift whose initial- and final-state parts nearly cancel can be off by a larger one. A member with unlike atoms of an element gives the sort that its note names. Unless the quantity names an element, that atom can be of another element from one member to the next, as the one that binds comes first. Outside metals each face has its own zero, its vacuum level, so a change of binding energy between faces includes that of their potentials, and spectra wouldn't show it as it stands. Members can differ in their site and coverage, and their own records have the known errors."], "members": [{"member": "amorphous SiO₂ with 4.1 Si–CH₃ per nm²", "note": "1s of C in triazole (which has no bond to the surface), bonded to H and 2 N; the mean of 1 at -1.63 and 1 at -1.72 in r²SCAN; counted from free triazole's C bonded to H and 2 N (the one at 292.12 eV in r²SCAN, 1.32 and 1.36 Å from its heavy neighbours) and free triazole's C bonded to H and 2 N (the one at 292.76 eV in r²SCAN, 1.32 and 1.34 Å from its heavy neighbours); its sort is unchecked against measurements", "r²SCAN": -1.68, "HSE06": -1.71, "PBEsol": -1.76}, {"member": "amorphous SiO₂ with 4.1 F per nm²", "note": "1s of C in triazole, bonded to H and 2 N; the mean of 1 at 1.05 and 1 at 0.91 in r²SCAN; counted from free triazole's C bonded to H and 2 N (the one at 292.12 eV in r²SCAN, 1.32 and 1.36 Å from its heavy neighbours) and free triazole's C bonded to H and 2 N (the one at 292.76 eV in r²SCAN, 1.32 and 1.34 Å from its heavy neighbours); its sort is unchecked against measurements", "r²SCAN": 0.98, "HSE06": 1.02, "PBEsol": 0.9}, {"member": "amorphous SiO₂ with 4.1 OH per nm²", "note": "1s of C in triazole (which has no bond to the surface), bonded to H and 2 N; the mean of 1 at 0.23 and 1 at 0.12 in r²SCAN; counted from free triazole's C bonded to H and 2 N (the one at 292.12 eV in r²SCAN, 1.32 and 1.36 Å from its heavy neighbours) and free triazole's C bonded to H and 2 N (the one at 292.76 eV in r²SCAN, 1.32 and 1.34 Å from its heavy neighbours); its sort is unchecked against measurements", "r²SCAN": 0.17, "HSE06": 0.17, "PBEsol": 0.11}, {"member": "dried amorphous SiO₂, with strained, exposed Si and 1.4 free OH per nm²", "note": "1s of C in triazole, bonded to H and 2 N; the mean of 1 at 1.64 and 1 at 1.53 in r²SCAN; counted from free triazole's C bonded to H and 2 N (the one at 292.12 eV in r²SCAN, 1.32 and 1.36 Å from its heavy neighbours) and free triazole's C bonded to H and 2 N (the one at 292.76 eV in r²SCAN, 1.32 and 1.34 Å from its heavy neighbours); its own record has a doubt; its sort is unchecked against measurements. At least one line's energy was slow to settle, probably as electrons drifted into a level that the hole pulls down, so every functional's value may include some or all of that transfer.", "r²SCAN": 1.59, "HSE06": 1.66, "PBEsol": 1.49}], "agreement": {"margin": 0.1, "all methods": {"on_each_member's_sign": {"agree": 4, "disagree": 0}, "on_each_pair's_order": {"agree": 6, "disagree": 0}}, "HSE06 against r²SCAN": {"on_each_member's_sign": {"agree": 4, "disagree": 0}, "on_each_pair's_order": {"agree": 6, "disagree": 0}, "mean_difference": 0.02, "mean_absolute_difference_as_percent_of_the_mean_size": 3.2, "mean_absolute_difference_in_changes_between_members_as_percent_of_their_mean_size": 3.2}, "PBEsol against r²SCAN": {"on_each_member's_sign": {"agree": 4, "disagree": 0}, "on_each_pair's_order": {"agree": 6, "disagree": 0}, "mean_difference": -0.08, "mean_absolute_difference_as_percent_of_the_mean_size": 7.2, "mean_absolute_difference_in_changes_between_members_as_percent_of_their_mean_size": 1.1}}}, {"quantity": "shift from free triazole's N bonded to C and N, in eV", "methods_and_checks": ["Plane-wave PAW DFT in VASP 6.6.1, as the difference of total energies with and without a core hole, corrected on a surface for the hole's periodic images. Each functional takes the same structure, which r²SCAN+rVV10 in our DFT code relaxed, mostly from a learned potential's proposal. Each element's binding energies are tied to one measured line, so the functionals' agreement on their size shows little, and it's their changes between members that test them. The runs have a frozen core, and on our test molecules r²SCAN's 2p shifts of Al, Si, P and S were on average 6 to 7% larger than all-electron PySCF's, by up to 0.6 eV, and some metals' were off by as large a share or more. A small shift whose initial- and final-state parts nearly cancel can be off by a larger one. A member with unlike atoms of an element gives the sort that its note names. Unless the quantity names an element, that atom can be of another element from one member to the next, as the one that binds comes first. Outside metals each face has its own zero, its vacuum level, so a change of binding energy between faces includes that of their potentials, and spectra wouldn't show it as it stands. Members can differ in their site and coverage, and their own records have the known errors."], "members": [{"member": "amorphous SiO₂ with 4.1 Si–CH₃ per nm²", "note": "1s of N in triazole (which has no bond to the surface), bonded to C and N; counted from free triazole's N bonded to C and N; its sort is unchecked against measurements", "r²SCAN": -1.71, "HSE06": -1.77, "PBEsol": -1.79}, {"member": "amorphous SiO₂ with 4.1 F per nm²", "note": "1s of N in triazole, bonded to C and N; counted from free triazole's N bonded to C and N; its sort is unchecked against measurements", "r²SCAN": 0.93, "HSE06": 0.94, "PBEsol": 0.86}, {"member": "amorphous SiO₂ with 4.1 OH per nm²", "note": "1s of N in triazole (which has no bond to the surface), bonded to C and N; counted from free triazole's N bonded to C and N; its sort is unchecked against measurements", "r²SCAN": 0.2, "HSE06": 0.16, "PBEsol": 0.16}, {"member": "dried amorphous SiO₂, with strained, exposed Si and 1.4 free OH per nm²", "note": "1s of N in triazole, bonded to C and N; counted from free triazole's N bonded to C and N; its own record has a doubt; its sort is unchecked against measurements. Its energy was slow to settle, probably as electrons drifted into a level that the hole pulls down, so every functional's value may include some or all of that transfer.", "r²SCAN": 1.47, "HSE06": 1.49, "PBEsol": 1.38}], "agreement": {"margin": 0.1, "all methods": {"on_each_member's_sign": {"agree": 4, "disagree": 0}, "on_each_pair's_order": {"agree": 6, "disagree": 0}}, "HSE06 against r²SCAN": {"on_each_member's_sign": {"agree": 4, "disagree": 0}, "on_each_pair's_order": {"agree": 6, "disagree": 0}, "mean_difference": -0.0175, "mean_absolute_difference_as_percent_of_the_mean_size": 3.0, "mean_absolute_difference_in_changes_between_members_as_percent_of_their_mean_size": 2.8}, "PBEsol against r²SCAN": {"on_each_member's_sign": {"agree": 4, "disagree": 0}, "on_each_pair's_order": {"agree": 6, "disagree": 0}, "mean_difference": -0.07, "mean_absolute_difference_as_percent_of_the_mean_size": 6.5, "mean_absolute_difference_in_changes_between_members_as_percent_of_their_mean_size": 1.6}}}, {"quantity": "shift from free triazole's N bonded to 2 C, in eV", "methods_and_checks": ["Plane-wave PAW DFT in VASP 6.6.1, as the difference of total energies with and without a core hole, corrected on a surface for the hole's periodic images. Each functional takes the same structure, which r²SCAN+rVV10 in our DFT code relaxed, mostly from a learned potential's proposal. Each element's binding energies are tied to one measured line, so the functionals' agreement on their size shows little, and it's their changes between members that test them. The runs have a frozen core, and on our test molecules r²SCAN's 2p shifts of Al, Si, P and S were on average 6 to 7% larger than all-electron PySCF's, by up to 0.6 eV, and some metals' were off by as large a share or more. A small shift whose initial- and final-state parts nearly cancel can be off by a larger one. A member with unlike atoms of an element gives the sort that its note names. Unless the quantity names an element, that atom can be of another element from one member to the next, as the one that binds comes first. Outside metals each face has its own zero, its vacuum level, so a change of binding energy between faces includes that of their potentials, and spectra wouldn't show it as it stands. Members can differ in their site and coverage, and their own records have the known errors."], "members": [{"member": "amorphous SiO₂ with 4.1 Si–CH₃ per nm²", "note": "1s of N in triazole (which has no bond to the surface), bonded to 2 C; counted from free triazole's N bonded to 2 C; its sort is unchecked against measurements", "r²SCAN": -1.58, "HSE06": -1.59, "PBEsol": -1.66}, {"member": "amorphous SiO₂ with 4.1 F per nm²", "note": "1s of N in triazole, bonded to 2 C, and to Si of the surface; counted from free triazole's N bonded to 2 C; its sort is unchecked against measurements", "r²SCAN": 1.47, "HSE06": 1.48, "PBEsol": 1.43}, {"member": "amorphous SiO₂ with 4.1 OH per nm²", "note": "1s of N in triazole (which has no bond to the surface), bonded to 2 C; counted from free triazole's N bonded to 2 C; its sort is unchecked against measurements", "r²SCAN": 0.32, "HSE06": 0.32, "PBEsol": 0.29}, {"member": "dried amorphous SiO₂, with strained, exposed Si and 1.4 free OH per nm²", "note": "1s of N in triazole, bonded to 2 C, and to Si of the surface; counted from free triazole's N bonded to 2 C; its sort is unchecked against measurements", "r²SCAN": 2.35, "HSE06": 2.39, "PBEsol": 2.29}], "agreement": {"margin": 0.1, "all methods": {"on_each_member's_sign": {"agree": 4, "disagree": 0}, "on_each_pair's_order": {"agree": 6, "disagree": 0}}, "HSE06 against r²SCAN": {"on_each_member's_sign": {"agree": 4, "disagree": 0}, "on_each_pair's_order": {"agree": 6, "disagree": 0}, "mean_difference": 0.01, "mean_absolute_difference_as_percent_of_the_mean_size": 1.0, "mean_absolute_difference_in_changes_between_members_as_percent_of_their_mean_size": 1.2}, "PBEsol against r²SCAN": {"on_each_member's_sign": {"agree": 4, "disagree": 0}, "on_each_pair's_order": {"agree": 6, "disagree": 0}, "mean_difference": -0.0525, "mean_absolute_difference_as_percent_of_the_mean_size": 3.7, "mean_absolute_difference_in_changes_between_members_as_percent_of_their_mean_size": 1.3}}}, {"quantity": "shift from the substrate's own line, of a surface atom that the species has changed, in eV", "methods_and_checks": ["Plane-wave PAW DFT in VASP 6.6.1, as the difference of total energies with and without a core hole, corrected on a surface for the hole's periodic images. Each functional takes the same structure, which r²SCAN+rVV10 in our DFT code relaxed, mostly from a learned potential's proposal. Each element's binding energies are tied to one measured line, so the functionals' agreement on their size shows little, and it's their changes between members that test them. The runs have a frozen core, and on our test molecules r²SCAN's 2p shifts of Al, Si, P and S were on average 6 to 7% larger than all-electron PySCF's, by up to 0.6 eV, and some metals' were off by as large a share or more. A small shift whose initial- and final-state parts nearly cancel can be off by a larger one. A member with unlike atoms of an element gives the sort that its note names. Unless the quantity names an element, that atom can be of another element from one member to the next, as the one that binds comes first. Outside metals each face has its own zero, its vacuum level, so a change of binding energy between faces includes that of their potentials, and spectra wouldn't show it as it stands. Members can differ in their site and coverage, and their own records have the known errors."], "members": [{"member": "amorphous SiO₂ with 4.1 F per nm²", "note": "2p3/2 of surface Si bonded to F and 3 O, and to N of the species; its sort is unchecked against measurements", "r²SCAN": 0.03, "HSE06": 0.04, "PBEsol": 0.0}, {"member": "dried amorphous SiO₂, with strained, exposed Si and 1.4 free OH per nm²", "note": "2p3/2 of surface Si bonded to 4 O, and to N of the species; its sort is unchecked against measurements", "r²SCAN": 0.47, "HSE06": 0.51, "PBEsol": 0.45}], "agreement": {"margin": 0.1, "all methods": {"on_each_member's_sign": {"agree": 1, "disagree": 0, "too_close_to_tell": 1}, "on_each_pair's_order": {"agree": 1, "disagree": 0}}, "HSE06 against r²SCAN": {"on_each_member's_sign": {"agree": 1, "disagree": 0, "too_close_to_tell": 1}, "on_each_pair's_order": {"agree": 1, "disagree": 0}, "mean_difference": 0.025, "mean_absolute_difference_as_percent_of_the_mean_size": 10.0, "mean_absolute_difference_in_changes_between_members_as_percent_of_their_mean_size": 6.8}, "PBEsol against r²SCAN": {"on_each_member's_sign": {"agree": 1, "disagree": 0, "too_close_to_tell": 1}, "on_each_pair's_order": {"agree": 1, "disagree": 0}, "mean_difference": -0.025, "mean_absolute_difference_as_percent_of_the_mean_size": 10.0, "mean_absolute_difference_in_changes_between_members_as_percent_of_their_mean_size": 2.3}}}]}